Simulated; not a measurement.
{"formula": "Sr2YVO6", "space_group": "C2/m", "property": "refractive index and optical absorption", "method": {"name": "r²SCAN by independent particles, moved to HSE06's gap, without excitons, local fields, phonons or spin–orbit coupling", "program": "dft", "known_error": "In our tests on 54 crystals with direct gaps over 1.2 eV, it missed the refractive index measured below the gap by 3% on average, while Abbe numbers were about a quarter too high, and absorption near the edge was often only half the measured."}, "notes": ["The onsets share the error of HSE06's gap. In our tests on 25 oxides of early transition metals to which it gave 2 to 4 eV, HSE06 missed the measured gap, mostly an edge of absorption, by 0.4 eV on average, and was usually too wide.", "Coordinates of k are in the reciprocal axes of the conventional cell.", "The remaining notes are on the crystal's structure and ground state.", "The gap in r²SCAN is typically 20 to 30% too narrow, by our tests."], "structure": {"cell": {"a": 9.828, "b": 5.697, "c": 5.76, "beta": 125.08}, "sites": [["Sr", "4i", 0.2473, 0, 0.7393], ["Y", "2a", 0, 0, 0], ["V", "2d", 0, 0.5, 0.5], ["O", "4i", 0.2721, 0, 0.201], ["O", "8j", 0.039, 0.2677, 0.3118]], "relaxed_in": "r²SCAN", "starting_structure": "a calculated one from the Alexandria database"}, "values": {"refractive_index_at_long_wavelengths": 2.22, "electronic_permittivity": 4.91, "refractive_index_at_589_nm": 2.34, "refractive_index_at_589_nm_by_polarisation": {"along b": 2.34, "at 17° from c": 2.34, "at 53° from a": 2.36}, "birefringence_at_long_wavelengths": 0.017, "birefringence_at_589_nm": 0.021, "abbe_number": 11, "onset_of_direct_absorption_at_1_per_μm_eV": 3.32, "onset_above_band_gap_eV": 0.32, "onset_of_direct_absorption_at_10_per_μm_eV": 3.44, "direct_absorption_at_589_nm_per_μm": 0, "efficiency_of_an_ideal_solar_cell_0.5_μm_thick_by_direct_absorption_percent": 2.3}, "ground_state": {"method": "r²SCAN", "program": "dft", "energy_above_hull_meV_per_atom": 117, "magnetic_order": "none"}, "notes_on_the_results": {"notes": ["Every transition is moved up by 1.08 eV, which makes the least direct gap 3.00 eV, as in HSE06. That is also its band gap.", "The transition across r²SCAN's least direct gap, at the zone-boundary point k = (1, 0, 0), is forbidden or nearly so: its Kane energy 2|p|²/m is under 0.01 eV. No transition at that point up to 3.0 eV higher has a mean Kane energy of 1 eV.", "Direct absorption that is under 1 per μm, but can still matter in a thick piece, begins at the least direct gap of 3.00 eV.", "The polarisations' onsets lie close together: their spread, from where one reaches 1 per μm to where all do, is 0.04 eV.", "Up to 10 eV, the mean ε₂, smoothed by 0.1 eV, has peaks of 8.2 at 4.3 eV, 4.4 at 7.0 eV and 6.1 at 8.7 eV.", "Sunlight (AM1.5G) offers 1.9 mA/cm² above the band gap of 3.00 eV, of which a film 500 nm thick on a mirror, with no reflection at its front, absorbs 0.9. With only the radiative loss of a perfect absorber with that gap, a film's efficiency would be 2.3%."]}, "run_times": {"this_property": ["HSE06 single point (10 atoms, 4×4×4 k-mesh): 12 s on 16 vCPUs (AMD EPYC).", "r²SCAN single point with independent-particle optics (10 atoms, 5×5×5 k-mesh, 90 bands, k·p interpolation between the k-points): 47 s on 4 vCPUs (AMD EPYC).", "r²SCAN single point with independent-particle optics (10 atoms, 5×5×5 k-mesh, 1 k-point for the optics, 35 empty bands): 17 s on 4 vCPUs (AMD EPYC).", "Together these used 7.5 vCPU-minutes."]}}